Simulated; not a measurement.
{"subject": "A step of wet etching: the Ge–Ge bond of GeH₂(GeH₃)–GeH₃, attacked in water by HF₂⁻, with no further water molecules", "context": "The cluster is a free molecule that stands for one site of germanium, with no lattice to hold it. The etchant is met in buffered and dilute HF. Clusters and etchants are crossed systematically, so this needn't be a workable etch, and one step's rate isn't a film's etch rate.", "cluster_smiles": "[GeH3][GeH2:1][GeH3:2]", "etchant_smiles": "[F-:3].F", "numbered_atoms": "1 is the centre, 2 leaves it, and 3 or an atom like it attacks. Protons on N, O, S and halogens are free to move, so the names are of the starting forms.", "total_charge": -1, "method": {"search": "A learned potential (OrbMol-v2), with a correction for the solvent that we fitted to DFT, searched at random for the complexes, intermediates and saddles, with protons passing directly or by way of the other molecules. It kept only paths on which the named etchant breaks the named bond, though a water may bind the centre too, and which leave the cluster's other bonds whole. So an attack by another of the molecules, on another bond or on a capping group may be faster. Most of that search ran on a quicker network that we taught to copy the potential, which then refined the lowest. All structures are closed shells, so no path by way of radicals, or of the solid's own electrons and holes, was searched.", "structures_and_vibrations": "B3LYP-D4 in PySCF, in a C-PCM continuum of water with SMD's radii (but at least 2 Å for metals), then converged the lowest candidates, followed each saddle downhill to both its ends by relaxations in short steps, and gave the vibrations, by differences of its forces. Its basis is def2-SVP on H to F, and def2-TZVP on heavier atoms without the main groups' f functions, with diffuse functions on N, chalcogens and halogens. Every structure, vibration and energy here is from DFT or beyond. ", "energies": "Final energies are single points by PySCF, in the def2-TZVPD basis with density fitting, in SMD's continuum of water at 25 °C, with SMD18's radii for Br and I and at least 2 Å for each metal. Elements past Kr have def2's scalar-relativistic core potentials, and there is no other relativity, no spin–orbit coupling and no counterpoise correction. The second continuum is C-PCM, with 1.2 times the van der Waals radii (1.32 Å for H, and at least 2.4 Å for metals) and no surface tensions. The values in a vacuum are on the same structures. There most ions with two or more negative charges don't bind their last electrons, which only the basis holds in. CCSD(T) is a composite estimate of its basis limit in a vacuum, with ωB97M-V's solvation energy added: Hartree–Fock in quadruple zeta, MP2's correlation extrapolated from triple and quadruple zeta (both by PySCF), and Psi4's DLPNO-CCSD(T) less its local MP2 in triple zeta, with its normal cut-offs, but for a tight one on pairs and looser ones on triples. The bases are jun-cc-pV(n+d)Z for H, B to F and Al to Cl, cc-pwCVnZ for the d block, and aug-cc-pwCVnZ less its highest diffuse shell for the heavier p block, with core potentials from Cu on. The d block's outer cores and the heavier p block's d shells are correlated, and other cores are frozen. On 14 small reactions of ours, the local approximation was 0.014 eV (0.6% of their mean size) from canonical CCSD(T) on average, and at most 0.04 eV (3%), and bound every complex a little too weakly.", "charges_and_bond_orders": "Charges, Wiberg's bond orders (both in intrinsic atomic orbitals) and frontier levels are ωB97M-V's in SMD. Atoms are numbered by their lines in that point's own structure, and angles are in degrees.", "free_energies": "A free energy adds to each method's energy the zero-point and thermal terms of a rigid rotor and harmonic oscillator, with Grimme's free-rotor entropy for soft modes, at 1 mol/L. Each state is the lowest arrangement that was found for it, with no symmetry number or entropy of conformers, so values are for one bond. Changes of conformer and of hydrogen bonds, the moves of protons away from an intermediate's centre or within the reactants' and products' complexes, and a metal's uptake of water are all taken to be fast.", "barriers_and_rates": "The barrier is the largest rise in free energy along the path, from the separate reactants, their complex, or any intermediate that is reached before that rise's top. B3LYP-D4, with estimated thermal terms, judges which minima off the path are so reached. But where such a minimum seemed deep enough to raise the barrier, and its way in lay within about 30 kJ/mol of that top, ωB97M-V at 25 °C settles it for all methods. Every method's barrier is along the path that is lowest by ωB97M-V, which needn't be its own lowest. Rates are Eyring's, with no tunnelling or recrossing. The continuum is that of pure water at 25 °C at every temperature, which is a rough stand-in for a hot or concentrated bath, and its own entropy is counted in the energy. Bringing molecules together costs a gas's entropy here, so a barrier from the separate reactants probably grows too fast with temperature, by roughly 15 kJ/mol in 100 K, and these rates give no reliable activation energy."}, "known_errors": "These calculations missed their check against measurements, in every method. On 31 measured rates of molecules in water, ωB97M-V's barriers are 13 kJ/mol (17%) off on average, which is over a hundredfold in rate. It orders 49 of 53 clearly different pairs of molecules' rates rightly, but its differences are about as far off as the measured ones are large. Against 19 etch rates of Si, Ge and their compounds, each taken as one site's barrier, it's 27 kJ/mol (30%) off, and orders only 16 of 21 clear pairs rightly, so it doesn't predict selectivities. Its 22 activation energies are 30 kJ/mol (51%) too low on average. No molecule tested an oxidation, fluoride's attack on Si, or any bond of Si or Ge but Si–O, and nothing tested HfO₂, ZrO₂, a low-k film or any III–V compound but AlN. For bonds of Ge, ωB97M-V rightly makes SiGe slower than Si in TMAH, but with a barrier 40 kJ/mol (46%) too high. That of Ge in H₂O₂ is 57 (83%) too high, which wrongly makes it slower than Si there, though it really etches far faster. The continuum alone hydrates a small ion too weakly, so with few waters the separate reactants lie too high, by tens of kJ/mol where there are none, and the levels above them are too low. The barrier can still be much higher, with so little water to carry a proton or hydrate the group that leaves. In our own tests, three new searches in place of the one, with an earlier and less thorough way of following them up, moved 102 barriers by 4 kJ/mol (6%) on average, 13 of them by over 10, and by at most 26. Converging and vibrating the structures again in a triple-zeta basis on every atom moved 21 smaller cases' barriers by 1.2 kJ/mol (1.4%) on average, and by at most 4. The forces leave out the grid's response. Adding it, on a finer grid, moved 34 structures' free energies by 0.3 kJ/mol on average (0.4% of a typical barrier), and by at most 3.", "separate_reactants": {"about": "The zero of every level is the cluster alone at 1 mol/L, and the etchant together with its waters at 1 mol/L, each in the continuum.", "cluster": {"centre": "Ge2", "centre's_charge": 0.15, "centre's_neighbours": [{"atoms": "Ge2–Ge3", "group": "GeH₃, which leaves", "length_ang": 2.437, "bond_order": 0.99, "charge": 0.28}, {"atoms": "Ge2–Ge1", "group": "GeH₃", "length_ang": 2.437, "bond_order": 0.99, "charge": 0.28, "angle_from_the_leaving_atom": 111}, {"atoms": "Ge2–H7", "group": "H", "length_ang": 1.546, "bond_order": 0.97, "charge": -0.08, "angle_from_the_leaving_atom": 110}, {"atoms": "Ge2–H8", "group": "H", "length_ang": 1.546, "bond_order": 0.97, "charge": -0.08, "angle_from_the_leaving_atom": 110}], "highest_filled_eV": -9.348, "lowest_empty_eV": 1.337}, "etchant_with_its_waters": {"molecules": "HF₂⁻", "highest_filled_eV": -11.583}}, "mechanism": "direct: no adduct of the new group was found to lie on the path", "lowest_path_found": [{"point": "the reactants' complex", "molecules": "Ge₃H₈ + HF₂⁻", "free_energy_at_25_C_kJ_per_mol": {"ωB97M-V": 24.8, "PBE0-D3(BJ)": 25.9, "r²SCAN-D4": 23.6, "LC-ωPBE-D3(BJ)": 26.3, "ωB97M-V in C-PCM": 26.6}, "energy_without_thermal_terms_by_ωB97M-V_kJ_per_mol": -6.0, "centre": "Ge2", "centre's_charge": 0.14, "centre's_neighbours": [{"atoms": "Ge2–Ge3", "group": "GeH₃, which leaves", "length_ang": 2.435, "bond_order": 0.99, "charge": 0.27}, {"atoms": "Ge2–Ge1", "group": "GeH₃", "length_ang": 2.435, "bond_order": 0.99, "charge": 0.27, "angle_from_the_leaving_atom": 112}, {"atoms": "Ge2–H9", "group": "H", "length_ang": 1.546, "bond_order": 0.97, "charge": -0.08, "angle_from_the_leaving_atom": 109}, {"atoms": "Ge2–H10", "group": "H", "length_ang": 1.546, "bond_order": 0.97, "charge": -0.08, "angle_from_the_leaving_atom": 109}]}, {"point": "saddle 1", "what": "Between the two ends of its descents, Ge2–F4 forms and Ge2–Ge3 breaks.", "unstable_mode_per_cm": "92i", "that_mode_mostly_changes": ["Ge2–Ge3", "Ge2–F4"], "free_energy_at_25_C_kJ_per_mol": {"ωB97M-V": 131.8, "PBE0-D3(BJ)": 135.7, "r²SCAN-D4": 129.1, "LC-ωPBE-D3(BJ)": 151.6, "ωB97M-V in C-PCM": 130.2}, "energy_without_thermal_terms_by_ωB97M-V_kJ_per_mol": 94.9, "centre": "Ge2", "centre's_charge": 0.52, "centre's_neighbours": [{"atoms": "Ge2–Ge3", "group": "GeH₃, which leaves", "length_ang": 2.83, "bond_order": 0.54, "charge": -0.16}, {"atoms": "Ge2–Ge1", "group": "GeH₃", "length_ang": 2.43, "bond_order": 0.97, "charge": 0.26, "angle_from_the_leaving_atom": 91}, {"atoms": "Ge2–F4", "group": "F", "length_ang": 1.971, "bond_order": 0.36, "charge": -0.72, "hydrogen_bonds_accepted": 0, "angle_from_the_leaving_atom": 170}, {"atoms": "Ge2–H9", "group": "H", "length_ang": 1.541, "bond_order": 0.92, "charge": -0.1, "angle_from_the_leaving_atom": 79}, {"atoms": "Ge2–H10", "group": "H", "length_ang": 1.537, "bond_order": 0.93, "charge": -0.1, "angle_from_the_leaving_atom": 93}]}, {"point": "intermediate 1", "what": "an intermediate with the bond broken and a new group on the centre", "molecules": "Ge₂H₅F + GeH₃⁻ + HF", "free_energy_at_25_C_kJ_per_mol": {"ωB97M-V": 120.6, "PBE0-D3(BJ)": 128.8, "r²SCAN-D4": 121.9, "LC-ωPBE-D3(BJ)": 141.8, "ωB97M-V in C-PCM": 120.6}, "energy_without_thermal_terms_by_ωB97M-V_kJ_per_mol": 91.9, "centre": "Ge2", "centre's_charge": 0.71, "centre's_neighbours": [{"atoms": "Ge2–Ge3", "group": "GeH₃, which leaves", "length_ang": 3.825, "bond_order": 0.05, "charge": -0.24}, {"atoms": "Ge2–Ge1", "group": "GeH₃", "length_ang": 2.435, "bond_order": 0.97, "charge": 0.27, "angle_from_the_leaving_atom": 76}, {"atoms": "Ge2–F4", "group": "F", "length_ang": 1.843, "bond_order": 0.54, "charge": -0.63, "hydrogen_bonds_accepted": 0, "angle_from_the_leaving_atom": 168}, {"atoms": "Ge2–H9", "group": "H", "length_ang": 1.537, "bond_order": 0.94, "charge": -0.09, "angle_from_the_leaving_atom": 70}, {"atoms": "Ge2–H10", "group": "H", "length_ang": 1.538, "bond_order": 0.94, "charge": -0.09, "angle_from_the_leaving_atom": 90}]}, {"point": "saddle 2", "what": "Between the two ends of its descents, H14 moves from F5 to Ge3.", "unstable_mode_per_cm": "1077i", "that_mode_mostly_changes": ["F5–H14", "Ge3–H14"], "free_energy_at_25_C_kJ_per_mol": {"ωB97M-V": 124.6, "PBE0-D3(BJ)": 132.7, "r²SCAN-D4": 121.4, "LC-ωPBE-D3(BJ)": 138.4, "ωB97M-V in C-PCM": 126.9}, "energy_without_thermal_terms_by_ωB97M-V_kJ_per_mol": 103.5, "centre": "Ge2", "centre's_charge": 0.73, "centre's_neighbours": [{"atoms": "Ge2–Ge3", "group": "GeH₄, which leaves", "length_ang": 3.845, "bond_order": 0.03, "charge": -0.04}, {"atoms": "Ge2–Ge1", "group": "GeH₃", "length_ang": 2.439, "bond_order": 0.97, "charge": 0.27, "angle_from_the_leaving_atom": 77}, {"atoms": "Ge2–F4", "group": "F", "length_ang": 1.833, "bond_order": 0.56, "charge": -0.62, "hydrogen_bonds_accepted": 0, "angle_from_the_leaving_atom": 166}, {"atoms": "Ge2–H9", "group": "H", "length_ang": 1.537, "bond_order": 0.94, "charge": -0.09, "angle_from_the_leaving_atom": 66}, {"atoms": "Ge2–H10", "group": "H", "length_ang": 1.538, "bond_order": 0.94, "charge": -0.09, "angle_from_the_leaving_atom": 90}], "other_changing_bonds": [{"atoms": "Ge3–H14", "length_ang": 1.779, "bond_order": 0.63}, {"atoms": "F5–H14", "length_ang": 1.23, "bond_order": 0.31}]}, {"point": "the products' complex", "molecules": "Ge₂H₅F₂⁻ + GeH₄", "free_energy_at_25_C_kJ_per_mol": {"ωB97M-V": 29.5, "PBE0-D3(BJ)": 53.4, "r²SCAN-D4": 37.1, "LC-ωPBE-D3(BJ)": 41.8, "ωB97M-V in C-PCM": 29.7}, "energy_without_thermal_terms_by_ωB97M-V_kJ_per_mol": -5.0, "centre": "Ge2", "centre's_charge": 0.79, "centre's_neighbours": [{"atoms": "Ge2–Ge3", "group": "GeH₄, which leaves", "length_ang": 4.117, "bond_order": 0, "charge": 0.39}, {"atoms": "Ge2–Ge1", "group": "GeH₃", "length_ang": 2.433, "bond_order": 0.96, "charge": 0.23}, {"atoms": "Ge2–F4", "group": "F", "length_ang": 1.99, "bond_order": 0.37, "charge": -0.73, "hydrogen_bonds_accepted": 0}, {"atoms": "Ge2–F5", "group": "F", "length_ang": 1.981, "bond_order": 0.38, "charge": -0.73, "hydrogen_bonds_accepted": 0}, {"atoms": "Ge2–H9", "group": "H", "length_ang": 1.54, "bond_order": 0.92, "charge": -0.13}, {"atoms": "Ge2–H10", "group": "H", "length_ang": 1.542, "bond_order": 0.93, "charge": -0.12}]}], "barrier": {"at_25_C_kJ_per_mol": {"ωB97M-V": 131.8, "PBE0-D3(BJ)": 135.7, "r²SCAN-D4": 129.1, "LC-ωPBE-D3(BJ)": 151.6, "ωB97M-V in C-PCM": 130.2}, "range_over_the_methods_kJ_per_mol": 22.5, "that_range_as_percent_of_ωB97M-V's_barrier": 17, "by_ωB97M-V_it_runs": "from the separate reactants to saddle 1", "its_parts_by_ωB97M-V_kJ_per_mol": {"energy_in_a_vacuum": -11.1, "the_continuum": 106.0, "zero_point_energy": 2.0, "thermal_enthalpy": 3.9, "minus_T_times_entropy": 30.9}, "the_same_rise_by_the_structures'_B3LYP-D4_kJ_per_mol": 147.5}, "rates": [{"celsius": 25, "barrier_by_ωB97M-V_kJ_per_mol": 131.8, "log10_of_the_rate_per_second_with_1_mol_per_L_of_etchant": {"ωB97M-V": -10.3, "PBE0-D3(BJ)": -11.0, "r²SCAN-D4": -9.8, "LC-ωPBE-D3(BJ)": -13.8, "ωB97M-V in C-PCM": -10.0}, "log10_of_the_dilute_rate_constant_from_the_separate_reactants_by_ωB97M-V_L_per_mol_s": -10.3}, {"celsius": 80, "barrier_by_ωB97M-V_kJ_per_mol": 137.9, "log10_of_the_rate_per_second_with_1_mol_per_L_of_etchant": {"ωB97M-V": -7.5, "PBE0-D3(BJ)": -8.1, "r²SCAN-D4": -7.1, "LC-ωPBE-D3(BJ)": -10.5, "ωB97M-V in C-PCM": -7.3}}], "net_reaction": {"about": "That bond's reaction with the neutral reagent, between separate molecules in the continuum with no explicit water, each at 1 mol/L but for water, which is pure. Against eight measured equilibria, ωB97M-V's net reactions are 28 kJ/mol (109%) too favourable for the four in which HF replaces a borate's OH, and 6 (47%) off on average for the rest. Against the NBS tables (Wagman et al., J. Phys. Chem. Ref. Data 11, Suppl. 2, 1982), ωB97M-V in SMD hydrates a lone HF 14 kJ/mol (43%) too weakly, and a water 4 kJ/mol (16%) too strongly, which by itself makes the side with HF too high.", "smiles": "F + [GeH3][GeH2][GeH3] >> [F][GeH2][GeH3] + [GeH4]", "free_energy_at_25_C_kJ_per_mol": {"ωB97M-V": -25.9, "PBE0-D3(BJ)": -11.1, "r²SCAN-D4": -23.6, "LC-ωPBE-D3(BJ)": -20.6, "CCSD(T)": -14.6, "ωB97M-V in C-PCM": -20.6}, "energy_without_thermal_terms_by_ωB97M-V_kJ_per_mol": -13.9}, "starts_in_the_search": 10287, "series": ["Ge–GeH₃, with H or GeH₃ on the centre, in which what changes is the number of GeH₃ groups on the centre", "Ge(GeH₃)–GeH₃, with H or OH on the centre, in which what changes is the number of OH groups on the centre", "Ge(GeH₃)–GeH₃, with H or F on the centre, in which what changes is the number of F groups on the centre", "MH₂ with two M′H₃ groups, one of which leaves, in which what changes is the elements M and M′", "GeH₂(GeH₃)–GeH₃ with each etchant"], "structures_ang": {"the separate cluster": ["Ge 0.078 -1.775 1.013", "Ge -0.942 0.286 0.205", "Ge 0.616 1.564 -1.163", "H 1.325 -1.458 1.865", "H -0.905 -2.591 1.881", "H 0.518 -2.656 -0.175", "H -2.202 -0.053 -0.624", "H -1.400 1.145 1.406", "H -0.028 2.865 -1.689", "H 1.074 0.728 -2.376", "H 1.867 1.945 -0.344"], "the reactants' complex": ["Ge -1.349 -0.779 -1.023", "Ge -1.005 1.546 -0.385", "Ge 0.993 1.838 0.974", "F 1.049 -3.951 0.079", "F 1.914 -1.973 0.825", "H -2.620 -0.932 -1.886", "H -0.149 -1.299 -1.841", "H -1.507 -1.667 0.227", "H -0.891 2.417 -1.658", "H -2.238 2.050 0.400", "H 1.180 3.319 1.374", "H 0.897 1.001 2.266", "H 2.248 1.389 0.198", "H 1.478 -2.959 0.450"], "saddle 1": ["Ge 0.847 1.136 -1.455", "Ge -1.175 0.647 -0.200", "Ge -0.053 -1.783 0.722", "F -2.194 2.145 -0.974", "F 1.277 0.716 2.437", "H 0.680 2.353 -2.395", "H 1.231 -0.089 -2.311", "H 2.012 1.426 -0.488", "H -2.209 -0.367 -0.726", "H -1.392 1.188 1.223", "H -1.186 -2.629 1.416", "H 0.142 -2.598 -0.609", "H 1.204 -2.288 1.533", "H 0.814 0.143 1.829"], "intermediate 1": ["Ge 1.007 -1.266 -1.289", "Ge 0.161 -1.593 0.971", "Ge -0.346 2.144 0.336", "F 0.054 -3.427 1.124", "F -3.224 1.842 -0.727", "H 1.123 -2.637 -1.983", "H 0.039 -0.370 -2.081", "H 2.393 -0.601 -1.233", "H -1.299 -1.203 1.251", "H 1.105 -1.271 2.142", "H 0.056 3.066 1.565", "H 0.339 0.814 0.907", "H 0.863 2.547 -0.610", "H -2.271 1.956 -0.373"], "saddle 2": ["Ge 0.866 -1.300 -1.336", "Ge 0.131 -1.585 0.971", "Ge -0.278 2.196 0.405", "F -0.113 -3.393 1.145", "F -2.853 1.427 -0.948", "H 0.949 -2.690 -1.997", "H -0.139 -0.424 -2.102", "H 2.254 -0.636 -1.360", "H -1.264 -1.053 1.337", "H 1.169 -1.314 2.074", "H -0.323 3.073 1.708", "H 0.589 0.985 0.928", "H 0.814 2.960 -0.428", "H -1.805 1.755 -0.395"], "the products' complex": ["Ge -1.325 1.145 -0.880", "Ge 0.736 0.083 -1.618", "Ge 0.324 -1.024 2.326", "F 1.761 1.658 -0.963", "F -0.239 -1.501 -2.298", "H -1.149 1.823 0.496", "H -2.504 0.153 -0.774", "H -1.740 2.251 -1.880", "H 1.559 -0.828 -0.690", "H 1.280 0.343 -3.037", "H -0.226 -1.124 3.761", "H 1.405 -2.100 2.122", "H -0.820 -1.247 1.324", "H 0.937 0.369 2.110"]}, "run_times": ["search by a learned potential (OrbMol-v2) plus a model of solvation, 2 runs (11 to 14 atoms): 83 to 764 s each on 16 vCPUs (AMD EPYC).", "convergence of saddles, with the descents to their ends, by B3LYP-D4 in C-PCM water, in PySCF, 3 runs (14 atoms): 393 to 882 s each on 4 vCPUs (AMD EPYC, Intel Xeon).", "relaxation of the lowest candidates by B3LYP-D4 in C-PCM water, in PySCF, 9 runs (2 to 14 atoms): 12 to 455 s each on 4 vCPUs (AMD EPYC, Intel Xeon).", "vibrations by B3LYP-D4 in C-PCM water, in PySCF, 5 runs (14 atoms): 127 to 265 s each on 16 vCPUs (AMD EPYC, Intel Xeon).", "def2-TZVPD single points in PySCF, in four functionals in SMD water, and in ωB97M-V also in C-PCM and a vacuum, 11 runs (2 to 14 atoms): 11 to 230 s each on 4 vCPUs (AMD EPYC, Intel Xeon).", "vibrations by B3LYP-D4 in C-PCM water, in PySCF, 5 runs (2 to 11 atoms): 6 to 227 s each on 4 vCPUs (AMD EPYC).", "search by a learned potential (OrbMol-v2) plus a model of solvation, 4 runs (2 to 8 atoms): 11 to 151 s each on 4 vCPUs (AMD EPYC)."]}